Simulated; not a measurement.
{"formula": "DyMn2O5", "space_group": "Pbam", "property": "surface energy and band edges", "of": {"face": "(0 1 0)", "terminations": ["Dy, with 2 O at 0.30 Å beneath it as cut", "Mn, with O at 0.70 Å beneath it as cut"]}, "method": {"name": "r²SCAN+U (U = 1.7 eV on Mn) on a slab", "program": "our DFT code"}, "notes": ["The cut breaks 9.7 Dy–O (2.32 to 2.41 Å) and 9.7 Mn–O (1.91 Å) bonds per nm², for the two new faces together.", "The slab's two sides differ, so its energy and stress are their means, and any pair of numbers is in the order of the terminations.", "With a U, the d or f electrons at a face may have several states, and no other was sought.", "The slab is bare and stoichiometric. A learned potential (PET-OMat) chose its cut.", "The remaining notes are on the crystal's structure and ground state.", "Dy is calculated as trivalent, with its 4f electrons held in the core, so their moment and levels are left out. Its PAW file is pslibrary's, regenerated with an added f projector that was set by agreement with VASP.", "In our tests on oxides, the gap in r²SCAN with a U missed measured ones by 0.5 eV on average, and was about as often too wide as too narrow.", "r²SCAN+U can choose the wrong magnetic order, or give one to a crystal that really has none."], "caution": "Some of these results are doubtful; see the notes after them.", "structure": {"cell": {"a": 7.243, "b": 8.485, "c": 5.684}, "sites": [["Dy", "4g", 0.1369, 0.3287, 0], ["Mn", "4e", 0, 0, 0.2546], ["Mn", "4h", 0.0869, 0.6509, 0.5], ["O", "4f", 0, 0.5, 0.271], ["O", "4g", 0.163, 0.056, 0], ["O", "4h", 0.1513, 0.0676, 0.5], ["O", "8i", 0.1055, 0.7939, 0.2423]], "relaxed_in": "r²SCAN+U (U = 1.7 eV on Mn)", "starting_structure": "a calculated one from the Materials Project", "slab": {"atoms": 128, "thickness_A": 33.9, "surface_cell": {"a": 5.68, "b": 7.24, "gamma": 90.0}}}, "values": {"mean_surface_energy_J_per_m2": null, "ionisation_energy_eV": null, "electron_affinity_eV": null}, "ground_state": {"method": "r²SCAN+U", "program": "our DFT code", "energy_above_hull_meV_per_atom": 0, "magnetic_order_without_4f_moments": "antiferromagnetic"}, "notes_on_the_results": {"notes": ["As cut, the slab has an electric field inside, from a polar cut or from charge that passes between its sides, and it wasn't relaxed. Another termination of this face needn't have one. Such a field tilts a slab's levels, and makes its energy depend on its thickness. So its figures are unreliable, and none is given as a value."], "on_the_method": {"known_error": "None applies, since it gives no value."}}, "run_times": {"this_property": ["The learned potential PET-OMat, first guess at the structure, which DFT may not use (64 atoms): 19 s on 4 vCPUs (AMD EPYC).", "The learned potential PET-OMat, screening and relaxations of candidate slabs, 5 runs: from 12 s (at most 96 atoms) to 10 min (at most 200 atoms, 8 faces) on 16 vCPUs, summing to 17 min.", "Our DFT code, r²SCAN+U relaxation in a fixed cell, 13 runs (spin-polarised): from 2.0 min (128 atoms, 3 k-points, cell with vacuum, 6 steps) to 34 min (192 atoms, 4 k-points, cell with vacuum, 7 steps) on 16 vCPUs, summing to 2.1 h.", "Our DFT code, r²SCAN+U single point, 24 runs (spin-polarised): from 20 s (64 atoms, 24 k-points) to 22 min (192 atoms, 10 k-points, cell with vacuum) on 16 vCPUs, summing to 2.5 h.", "Our DFT code, r²SCAN+U single point, 5 runs (spin-polarised, cell with vacuum): from 15 min (128 atoms, 80 k-points) to 63 min (192 atoms, 30 k-points) on 32 vCPUs, summing to 2.8 h.", "Our DFT code, r²SCAN+U single point with band energies, 5 runs (spin-polarised): from 29 s (64 atoms, 12 k-points, bands at 1 k-point) to 34 min (128 atoms, 20 k-points, bands at 29 k-points, cell with vacuum) on 16 vCPUs, summing to 96 min.", "Our DFT code, HSE06 single point with band energies (64 atoms, 8 k-points, bands at 3 k-points, spin-polarised): 29 min on 32 vCPUs (Intel Xeon).", "Our DFT code, HSE06 single point, 3 runs (128 atoms, 3 k-points, spin-polarised, cell with vacuum): 98 min to 7.8 h each on 32 vCPUs, summing to 15 h.", "Our DFT code, HSE06 single point, unfinished (64 atoms, 9 k-points, spin-polarised, cell with vacuum): 20 h on 16 vCPUs (Intel Xeon).", "Together these used 1023 vCPU-hours.", "These runs were for 6 cuts of its faces together."]}}